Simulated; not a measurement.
{"formula": "Cu2CdGeTe4", "space_group": "I-42m", "property": "point defect", "of": {"defect": "Cd on Cu's site"}, "method": {"name": "HSE06 supercell at one k-point, with the atoms held where r²SCAN+rVV10 left them after a search in PBEsol, and corrected for its size", "program": "VASP 6.6.1, with our DFT code for the band gap and the permittivities, and pydefect 0.10.1 for the correction", "known_error": "This sort of defect wasn't checked systematically, but donors' levels deeper than 0.1 eV were 0.3 eV from measured ones on average, and anion vacancies' 0.5 eV."}, "notes": ["Charges from +1 to −1 were calculated, in a supercell of 48 atoms whose images lie 11.4 Å apart. There, at one mean-value k-point, away from Γ, VASP relaxed eight defect structures with PBEsol, and then, with r²SCAN+rVV10, the best at each charge that the defect held. A relaxation stops, often at its first step in the second functional, once it is predicted to gain under 4 meV more in the first or 8 meV in the second, and that gain is counted. One that runs out of steps may have up to 50 meV left. The size correction (after Kumagai and Oba) uses a static permittivity of 13.0 to 13.9 by axis, from our DFT code's perturbation theory with r²SCAN. That functional gives this crystal a direct gap of only 0.22 eV, so the permittivity is a rough one, from a coarse k-mesh that avoids the points of high symmetry.", "Only the nearest neighbours are listed, so longer bonds may be left out.", "A shallow level's depth isn't the hybrid's own, since the model takes its mass and permittivity from the study in r²SCAN.", "The remaining notes are on the crystal's structure and ground state.", "r²SCAN+rVV10 puts Cu's and Ag's filled d levels too high, so such a compound's gap is typically 0.6 to 1.1 eV too narrow, and can close.", "With spin–orbit coupling a gap in r²SCAN+rVV10 is usually too narrow, so it needn't be nearer the real one than the gap without."], "caution": "Some of these results are doubtful; see the notes after them.", "values": {"host_band_gap_eV": 0.68, "stable_charges": [1, 0], "transition_levels": [{"charges": "+1/0", "above_valence_band_eV": 0.67, "below_conduction_band_eV": 0.02, "kind": "shallow donor"}]}, "structure": {"cell": {"a": 6.151, "c": 11.914}, "sites": [["Cu", "4d", 0, 0.5, 0.25], ["Cd", "2a", 0, 0, 0], ["Ge", "2b", 0, 0, 0.5], ["Te", "8i", 0.2359, 0.2359, 0.3623]], "relaxed_in": "r²SCAN+rVV10", "starting_structure": "a calculated one from the Materials Project"}, "ground_state": {"method": "r²SCAN+rVV10", "program": "our DFT code", "energy_above_hull_meV_per_atom": 13, "magnetic_order": "none"}, "notes_on_the_results": {"notes": ["VASP then ran HSE06 on two of the defect's structures and on the perfect cell, with the atoms held. Those are the states that were stable in r²SCAN or might become so, and the hybrid hasn't tested any other charge. The valence-band top is the perfect cell's highest level, moved by r²SCAN's step from its k-point to the true top, and the gap of 0.7 eV is HSE06's by our DFT code. Spin–orbit coupling is left out, and may narrow that gap by up to a few tenths of an eV.", "As the Fermi level rises through the gap, the defect's charge goes from +1 to 0. (+1/0) is shallow: no deeper state of its electron was found, and a hydrogen-like model with a calculated band mass of 0.21 free-electron masses binds it by roughly 0.016 eV. No negative state was found to be stable in the gap.", "Counting from the valence-band top, the study from r²SCAN+rVV10's energies, in the same gap, has (+1/0) shallow, about 0.016 eV from the conduction-band bottom by a hydrogen-like model.", "At a charge of +1, it has 4 Te at 2.80 Å, where Cu had 4 Te at 2.56 Å.", "In HSE06 some of the charge is in a band at a charge of 0, so that state is left out.", "At a charge of −1 the extra electrons spread widely from each of the search's usual starting structures that settled in PBEsol, whose conduction band lies too low. So four distorted starting structures were relaxed again at a k-point where that band lies 0.17 eV higher. None gave a settled structure with those electrons localised in the gap. A DX centre isn't ruled out.", "These further numbers aren't settled. A state at a charge of 0 isn't counted, since some of the charge is in a band. If it is counted, then by HSE06's own states, at +1 and 0, (+1/0) lies 0.38 eV inside the conduction band. The energy of so spread an electron depends on the cell. At its one k-point, the perfect crystal's lowest empty level lies 0.58 eV above the conduction-band bottom, and the electron gains up to 0.10 eV by exchange with itself."]}, "run_times": {"this_property": ["Our DFT code, r²SCAN single point, 2 runs (8 atoms): 18 s (75 k-points) and 19 s (200 k-points) on 4 vCPUs (Intel Xeon).", "Our DFT code, r²SCAN single point with band energies, 5 runs (8 atoms): from 10 s (5×5×5 k-mesh, bands at 7 k-points) to 24 s (75 k-points, bands at 4 k-points) on 4 vCPUs, summing to 88 s.", "Our DFT code, HSE06 single point with band energies, 2 runs (8 atoms, 75 k-points): 49 s (bands at 3 k-points) and 61 s (bands at 1 k-point) on 16 vCPUs.", "Our DFT code, HSE06 single point (8 atoms, 75 k-points): 29 s on 16 vCPUs (AMD EPYC).", "Our DFT code, r²SCAN DFPT permittivity and Born charges with their ground state (8 atoms, 32 k-points): 5.6 min on 4 vCPUs (AMD EPYC 9R45).", "Our DFT code, r²SCAN DFPT Γ-point phonons with their ground state (8 atoms, 32 k-points): 66 min on 4 vCPUs (AMD EPYC 7R43).", "pydefect, finite-size charge corrections, 8 runs: 2 to 3 s each on 4 vCPUs, summing to 17 s.", "Its runs, timed or not, include those on the perfect crystal, and the semilocal search for the defect's structures."]}}